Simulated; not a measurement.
{"material": "amorphous SiO₂/largely crystalline HfO₂ with an oxide layer of 75% Zr and 25% Ti", "family": "dipole layers between amorphous silica and largely crystalline hafnia", "design": {"dopant": "Zr", "codopant": "Ti", "share": 25}, "added_cations_1e14_per_cm2": {"Ti": 1.81, "Zr": 5.44}, "method": "Learned potentials made this structure. NEP89 quenched the two films, and PET-MAD relaxed them, and then, with every mass set to 25 u, melted the middle of the stack at 5000 K, held it at 3200 K for 4.5 ps, cooled it to 1400 K in 9 ps and then to 100 K, and relaxed it. r²SCAN at 500 eV (PAW, Γ point, dipole correction) then relaxed it for up to 12 steps, towards 0.12 eV/Å. Atoms tagged 0 stayed where the potentials put them, and those tagged 2 moved as one body. The undoped stacks' and crystalline oxides' values were calculated beforehand in the DFT code, with the same PAW files. A threshold shift is the vacuum step of a blank, which is the same stack with a layer of HfO₂, less this stack's.", "check_against_measurements": "This method missed its check: for six elements, differences between mean shifts were 0.32 V off, where 0.25 was allowed and predicting no change gives 0.44. That supports a large change's direction, and not its size. The other quantities are unchecked. Measured with Ti alone, in other stacks: about +0.25 V for 1 nm of its oxide (Maeng et al., Applied Physics Letters 96, 082905, 2010). No measured shift was compared for Zr.", "limits": "There is no silicon channel, gate metal or fixed charge, and the layer was put at the interface by hand. The potentials have no explicit long-range electrostatics. PET-MAD's energies favour large dipoles more than r²SCAN's do, so it probably exaggerates differences between layers. The slab's free faces can set its gap. The melt's height is fixed by an assumed volume for each oxide, which the added thickness mostly repeats.", "note": "This is one small glass. Its step scatters from glass to glass by 0.6 to 1.2 V, depending on the layer, so only the mean of many is a prediction. A state's shares are as the DFT code divides it among the atoms, and another division would give other shares.", "zero_of_the_shifts": "The blank only adds HfO₂ to HfO₂, which should shift nothing, yet its vacuum step lies 0.26 ± 0.05 V from that of the stack with no layer, for an unknown cause. So the zero of these shifts is unsure by about that much, and those from the blank were mostly more negative than the measured ones. This layer's mean shift is negative from the blank and positive from the stack with no layer, so the calculation doesn't show which way it moves a threshold.", "threshold_shift_of_all_cells_V": {"mean": -0.047, "standard_error": 0.061, "cells": 127, "mean_from_the_stack_with_no_layer": 0.218}, "r2SCAN": {"vacuum_step_hafnia_less_silica_eV": -1.168, "slab_gap_eV": 3.138, "highest_filled_state_shares": {"O": 0.95, "Si": 0.0, "Hf": 0.05, "Zr": 0.0, "Ti": 0.0}, "lowest_empty_state_shares": {"O": 0.2, "Si": 0.0, "Hf": 0.01, "Zr": 0.03, "Ti": 0.76}, "threshold_shift_V": -0.325, "largest_force_left_eV_per_angstrom": 0.678, "dopants": {"Ti": {"effective_coordination_number": 4.31, "oxygen_bond_angstrom": 1.863, "share_of_its_oxygens_on_Si": 0.38, "share_of_its_oxygens_on_Hf": 0.38}, "Zr": {"effective_coordination_number": 5.02, "oxygen_bond_angstrom": 2.068, "share_of_its_oxygens_on_Si": 0.26, "share_of_its_oxygens_on_Hf": 0.7}}, "Si_O_Si_bridges": 42, "oxygens_on_one_Si": 12, "O_O_bonds": 0}, "HSE06_on_that_structure": {"vacuum_step_hafnia_less_silica_eV": -1.264, "slab_gap_eV": 4.373}, "structure_from_the_learned_potentials": {"cell_angstrom": [10.5, 10.5, 29.0], "elements": "O Si Si O O Si Si O O Si O O Si O O O O O Si O O O O O O O O O Si O O Si O O O Si Si O O O Si O O O Si O O Si O O Si Si Si O Si O O O O Si O O Si Si Si O Si Si O O O O Hf Hf O Hf Hf O O O Hf Hf O O O O O O O O O O Hf O O O Hf Hf Hf O O O O O O Hf O Hf O O O O O O O O O Hf Hf Hf O O O Hf O O O Hf O O Hf Hf Hf O O Hf O O Hf O O Hf O Hf Zr O Zr O O Zr O Zr O Ti Ti O O O Zr O O O O O O O O Zr", "tags": "100010111110100100110000101010101110111100001000010111000110101000100110121112112212122212122221121221112221121211222221211111121211212222111122111111111111111111111111", "positions_angstrom": [[10.03, 10.296, 10.039], [2.773, 7.508, 5.99], [5.548, 6.995, 6.794], [3.584, 1.217, 7.735], [2.582, 2.048, 9.962], [3.217, 6.475, 8.5], [0.062, 5.147, 10.46], [2.757, 3.167, 12.345], [3.781, 10.293, 10.06], [3.795, 9.653, 11.576], [8.191, 2.541, 9.245], [2.497, 7.604, 7.589], [1.693, 2.972, 13.568], [8.548, 8.969, 5.832], [0.393, 4.509, 6.568], [9.034, 0.986, 11.971], [6.854, 7.806, 7.306], [10.115, 5.268, 8.931], [3.824, 1.226, 9.329], [5.189, 8.837, 11.578], [9.142, 8.653, 8.402], [6.147, 5.694, 6.032], [2.276, 0.732, 5.602], [8.913, 0.657, 7.369], [1.287, 4.145, 10.51], [10.33, 0.14, 5.225], [7.448, 2.948, 11.958], [8.212, 4.478, 7.276], [8.616, 10.378, 10.89], [4.796, 1.503, 5.452], [9.258, 4.331, 11.086], [2.027, 4.667, 6.522], [2.93, 6.713, 10.058], [7.904, 9.123, 11.681], [5.179, 2.092, 9.683], [0.05, 9.358, 8.822], [5.33, 3.711, 9.456], [3.782, 0.299, 12.754], [6.639, 6.984, 12.71], [2.536, 6.045, 16.647], [6.69, 4.342, 6.733], [7.545, 0.778, 5.108], [4.416, 7.71, 5.838], [2.776, 3.269, 6.112], [6.545, 8.598, 12.436], [5.593, 3.934, 7.875], [2.401, 5.958, 5.554], [9.656, 5.201, 7.384], [9.346, 6.672, 6.773], [8.52, 4.46, 14.234], [8.824, 0.057, 5.837], [2.688, 3.44, 10.747], [1.741, 7.576, 10.748], [1.017, 8.345, 9.568], [1.202, 10.078, 5.93], [2.55, 5.073, 8.01], [4.798, 6.534, 8.154], [0.555, 6.503, 11.244], [3.988, 4.266, 10.195], [6.364, 1.635, 5.866], [6.621, 4.457, 10.097], [6.475, 1.238, 7.448], [7.865, 3.524, 10.526], [3.366, 1.736, 6.219], [7.773, 1.135, 8.431], [0.888, 9.844, 7.52], [3.06, 6.412, 15.173], [8.456, 7.984, 7.098], [6.737, 3.186, 5.62], [2.748, 2.71, 14.794], [7.518, 0.161, 9.69], [1.851, 8.677, 5.336], [6.137, 0.315, 18.282], [4.646, 2.084, 23.466], [2.495, 8.629, 11.739], [8.173, 3.156, 19.814], [1.244, 8.41, 19.85], [2.894, 0.936, 23.89], [5.334, 2.356, 14.82], [9.934, 9.731, 20.291], [2.892, 10.001, 22.362], [6.398, 10.0, 22.361], [1.578, 0.619, 16.277], [4.645, 3.337, 21.884], [2.803, 4.328, 20.206], [6.397, 8.627, 23.831], [9.895, 8.626, 23.842], [8.156, 8.589, 21.879], [4.495, 9.256, 17.955], [2.893, 6.188, 23.891], [9.604, 9.528, 15.311], [4.645, 0.612, 22.075], [9.893, 4.746, 22.367], [8.145, 5.865, 22.071], [6.396, 0.935, 23.889], [1.15, 9.526, 18.239], [8.3, 8.315, 19.739], [4.645, 7.334, 23.463], [1.097, 3.25, 19.819], [1.137, 8.588, 21.879], [8.147, 3.339, 21.882], [8.794, 9.447, 18.118], [6.656, 7.316, 15.809], [9.839, 1.968, 19.899], [1.144, 0.616, 22.073], [2.892, 4.748, 22.369], [4.644, 5.862, 22.076], [10.219, 0.492, 18.577], [8.237, 4.331, 18.093], [6.396, 3.376, 23.837], [2.98, 9.64, 20.195], [8.147, 0.615, 22.07], [9.834, 4.498, 20.174], [8.059, 6.922, 18.092], [1.144, 3.337, 21.887], [2.891, 8.628, 23.83], [6.395, 6.187, 23.889], [8.147, 2.082, 23.464], [6.395, 4.749, 22.366], [3.085, 5.399, 18.454], [4.646, 8.587, 21.879], [8.827, 7.012, 14.503], [6.583, 4.496, 20.157], [8.436, 3.31, 16.154], [1.614, 1.56, 18.843], [1.13, 4.645, 18.343], [10.179, 6.967, 16.645], [8.146, 7.334, 23.462], [2.735, 7.095, 19.642], [9.891, 3.374, 23.84], [8.506, 8.284, 16.353], [5.334, 8.968, 15.556], [1.142, 7.335, 23.463], [7.356, 1.83, 18.598], [9.892, 6.183, 23.891], [9.895, 9.996, 22.364], [9.895, 0.931, 23.892], [1.142, 5.863, 22.075], [4.589, 8.231, 19.714], [6.637, 4.445, 15.959], [4.263, 5.279, 14.783], [9.886, 5.655, 18.177], [2.895, 3.377, 23.842], [1.144, 2.082, 23.468], [9.191, 2.732, 12.941], [4.063, 0.108, 15.656], [7.107, 5.99, 14.331], [10.03, 4.433, 16.311], [6.491, 7.246, 19.987], [6.469, 5.7, 18.588], [10.092, 7.18, 19.604], [10.408, 5.786, 14.833], [9.596, 1.674, 17.001], [3.965, 1.299, 14.33], [4.86, 3.889, 15.804], [0.497, 4.078, 13.558], [1.729, 6.373, 14.254], [6.393, 9.771, 20.014], [2.901, 0.261, 17.763], [6.281, 9.34, 13.867], [3.83, 7.806, 15.064], [4.748, 6.628, 18.346], [8.704, 1.931, 14.689], [0.703, 1.653, 13.52], [4.499, 1.372, 18.126], [4.512, 4.18, 17.556], [6.82, 9.824, 16.659], [10.421, 0.754, 15.285]]}, "structure_after_r2SCAN": {"cell_angstrom": [10.5, 10.5, 29.0], "elements": "O Si Si O O Si Si O O Si O O Si O O O O O Si O O O O O O O O O Si O O Si O O O Si Si O O O Si O O O Si O O Si O O Si Si Si O Si O O O O Si O O Si Si Si O Si Si O O O O Hf Hf O Hf Hf O O O Hf Hf O O O O O O O O O O Hf O O O Hf Hf Hf O O O O O O Hf O Hf O O O O O O O O O Hf Hf Hf O O O Hf O O O Hf O O Hf Hf Hf O O Hf O O Hf O O Hf O Hf Zr O Zr O O Zr O Zr O Ti Ti O O O Zr O O O O O O O O Zr", "tags": "100010111110100100110000101010101110111100001000010111000110101000100110121112112212122212122221121221112221121211222221211111121211212222111122111111111111111111111111", "positions_angstrom": [[10.001, 10.322, 9.998], [2.773, 7.508, 5.99], [5.548, 6.995, 6.794], [3.584, 1.217, 7.735], [2.578, 2.013, 9.873], [3.217, 6.475, 8.5], [0.076, 5.101, 10.452], [2.908, 3.08, 12.186], [3.888, 10.286, 10.184], [3.898, 9.482, 11.636], [8.244, 2.503, 9.24], [2.497, 7.604, 7.589], [1.813, 2.627, 13.272], [8.548, 8.969, 5.832], [0.393, 4.509, 6.568], [8.83, 0.582, 12.076], [6.854, 7.806, 7.306], [10.115, 5.268, 8.931], [3.854, 1.178, 9.34], [5.241, 8.566, 11.633], [9.142, 8.653, 8.402], [6.147, 5.694, 6.032], [2.276, 0.732, 5.602], [8.913, 0.657, 7.369], [1.333, 4.139, 10.442], [10.33, 0.14, 5.225], [7.567, 2.781, 11.937], [8.212, 4.478, 7.276], [8.551, 10.167, 10.801], [4.796, 1.503, 5.452], [9.294, 4.287, 11.077], [2.027, 4.667, 6.522], [2.926, 6.702, 10.052], [7.934, 8.741, 11.336], [5.198, 2.06, 9.687], [0.05, 9.358, 8.822], [5.373, 3.672, 9.451], [3.87, -0.015, 12.946], [6.911, 6.64, 12.615], [3.379, 5.692, 16.541], [6.69, 4.342, 6.733], [7.545, 0.778, 5.108], [4.416, 7.71, 5.838], [2.776, 3.269, 6.112], [6.708, 8.246, 12.303], [5.593, 3.934, 7.875], [2.401, 5.958, 5.554], [9.656, 5.201, 7.384], [9.346, 6.672, 6.773], [8.425, 3.788, 14.315], [8.824, 0.057, 5.837], [2.731, 3.422, 10.625], [1.739, 7.542, 10.755], [0.995, 8.341, 9.605], [1.202, 10.078, 5.93], [2.55, 5.073, 8.01], [4.798, 6.534, 8.154], [0.584, 6.447, 11.273], [4.015, 4.268, 10.095], [6.364, 1.635, 5.866], [6.662, 4.371, 10.137], [6.475, 1.238, 7.448], [7.929, 3.459, 10.548], [3.366, 1.736, 6.219], [7.773, 1.135, 8.431], [0.888, 9.844, 7.52], [3.856, 5.973, 15.03], [8.456, 7.984, 7.098], [6.737, 3.186, 5.62], [2.674, 2.273, 14.581], [7.471, 0.114, 9.641], [1.851, 8.677, 5.336], [7.144, -0.278, 18.158], [5.59, 1.353, 23.267], [2.521, 8.557, 11.757], [9.121, 2.53, 19.626], [2.132, 7.811, 19.63], [3.839, 0.204, 23.692], [5.405, 1.955, 14.719], [10.883, 9.062, 20.075], [3.837, 9.27, 22.164], [7.342, 9.269, 22.162], [2.568, 0.044, 15.791], [5.59, 2.606, 21.686], [3.65, 3.664, 19.991], [7.342, 7.896, 23.632], [10.84, 7.895, 23.644], [9.101, 7.858, 21.681], [5.503, 8.506, 17.802], [3.838, 5.457, 23.693], [10.38, 9.114, 15.148], [5.59, -0.119, 21.877], [10.837, 4.015, 22.168], [9.089, 5.134, 21.873], [7.341, 0.204, 23.69], [2.082, 8.945, 17.98], [9.189, 7.738, 19.522], [5.589, 6.603, 23.264], [1.96, 2.607, 19.614], [2.082, 7.857, 21.681], [9.092, 2.608, 21.684], [9.62, 8.936, 17.92], [7.246, 6.852, 15.708], [10.71, 1.264, 19.701], [2.089, -0.116, 21.875], [3.836, 4.016, 22.171], [5.588, 5.131, 21.878], [11.117, -0.128, 18.342], [9.274, 3.822, 18.049], [7.341, 2.645, 23.639], [3.897, 8.958, 19.965], [9.092, -0.116, 21.872], [10.764, 3.782, 20.065], [8.941, 6.409, 17.804], [2.089, 2.606, 21.688], [3.836, 7.896, 23.632], [7.34, 5.456, 23.691], [9.092, 1.351, 23.266], [7.34, 4.017, 22.168], [3.821, 4.724, 18.237], [5.591, 7.856, 21.681], [9.333, 6.474, 14.317], [7.522, 3.821, 19.975], [9.021, 2.771, 16.203], [2.486, 0.953, 18.558], [1.884, 4.006, 18.105], [11.038, 6.548, 16.326], [9.091, 6.603, 23.264], [3.586, 6.447, 19.442], [10.835, 2.643, 23.642], [9.198, 7.833, 16.099], [5.975, 8.548, 15.496], [2.086, 6.604, 23.265], [8.274, 1.41, 18.098], [10.836, 5.452, 23.693], [10.84, 9.265, 22.166], [10.84, 0.2, 23.693], [2.087, 5.132, 21.877], [5.43, 7.449, 19.515], [7.178, 3.812, 16.581], [5.228, 4.977, 14.708], [10.807, 5.19, 17.816], [3.84, 2.646, 23.643], [2.089, 1.35, 23.27], [9.26, 2.312, 12.952], [4.92, -0.288, 15.883], [7.422, 5.586, 14.192], [10.572, 4.044, 15.955], [7.388, 6.665, 19.754], [7.465, 5.068, 18.418], [11.01, 6.567, 19.329], [11.077, 5.451, 14.576], [10.653, 1.144, 16.808], [3.946, 0.794, 14.599], [5.498, 3.383, 15.758], [0.571, 3.712, 13.323], [2.53, 5.692, 14.11], [7.532, 9.217, 19.852], [3.867, -0.348, 17.702], [6.73, 8.991, 13.737], [4.453, 7.454, 14.857], [5.618, 5.682, 18.259], [9.28, 1.408, 14.742], [0.87, 1.288, 13.064], [5.438, 0.584, 18.441], [4.47, 3.13, 17.155], [7.679, 9.318, 16.412], [11.201, 0.348, 15.011]]}, "run_times": ["melt and quench of 2 cells with the learned potential PET-MAD, 64 runs (168 atoms): 2,771 to 4,837 s each on 4 vCPUs (AMD EPYC, Intel Xeon).", "r²SCAN relaxation, 128 runs (168 atoms): 106 to 725 s each on 16 vCPUs (AMD EPYC, Intel Xeon).", "HSE06 single point, 4 runs (168 atoms): 511 to 561 s each on 16 vCPUs (AMD EPYC)."]}